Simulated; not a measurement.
{"formula": "RbLa2Br7", "space_group": "Cmmm", "property": "Bader charges", "method": {"name": "r²SCAN+rVV10, with Bader's analysis of the density", "program": "our DFT code", "known_error": "In our tests on over 100 crystals, our DFT code's and VASP's mean charges of an element differed by 0.01 e in the median, and by about 0.3 e at most, in perchlorates, where our DFT code's match a calculation with all the electrons."}, "notes": ["A Bader charge is not an oxidation state: in a salt it's usually smaller, and in an alloy it also counts how the atoms share the space.", "Our own script averages the atoms' charges, and gives any maximum of the density on a bond between two like atoms of a non-metal or metalloid to those atoms.", "The remaining notes are on the crystal's structure and ground state.", "The gap of a halide in r²SCAN+rVV10 is typically 25 to 35% too narrow, by our tests."], "values": {"mean_charges_e": {"Rb": 0.91, "La": 2.02, "Br": -0.71}, "mean_basin_volumes_Å3": {"Rb": 33.2, "La": 21.1, "Br": 41.1}}, "structure": {"cell": {"a": 9.3, "b": 14.735, "c": 5.805}, "sites": [["Rb", "2a", 0, 0, 0], ["La", "4j", 0, 0.3004, 0.5], ["Br", "2c", 0.5, 0, 0.5], ["Br", "4i", 0, 0.2763, 0], ["Br", "8q", 0.1887, 0.134, 0.5]], "relaxed_in": "r²SCAN+rVV10", "starting_structure": "a calculated one from the Alexandria database"}, "ground_state": {"method": "r²SCAN+rVV10", "program": "our DFT code", "energy_above_hull_meV_per_atom": 97, "magnetic_order": "none"}, "notes_on_the_results": {"notes": ["The basins leave out 9% of the cell, where the density is under 0.001 electrons per bohr³."]}, "run_times": {"this_property": ["Our DFT code, r²SCAN+rVV10 single point with Bader charges (10 atoms, 96 k-points): 40 s on 4 vCPUs (Intel Xeon)."]}}